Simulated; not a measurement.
{"material": "amorphous SiO₂/largely crystalline HfO₂ with an oxide layer of 50% Al and 50% Ho, at 10.9×10¹⁴ cations/cm²", "family": "thinner and thicker dipole layers between amorphous silica and largely crystalline hafnia", "design": {"dopant": "Al", "codopant": "Ho", "share": 50, "cations": 12}, "added_cations_1e14_per_cm2": {"Al": 5.44, "Ho": 5.44}, "method": "Learned potentials made this structure. NEP89 quenched the two films, and PET-MAD relaxed them, and then, with every mass set to 25 u, melted the middle of the stack at 5000 K, held it at 3200 K for 4.5 ps, cooled it to 1400 K in 9 ps and then to 100 K, and relaxed it. r²SCAN in our DFT code at 500 eV (PAW, Γ point, dipole correction) then relaxed it for up to 12 steps, towards 0.12 eV/Å. Atoms tagged 0 stayed where the potentials put them, and those tagged 2 moved as one body. The undoped stacks' and crystalline oxides' values were calculated beforehand in our DFT code, with the same PAW files. A threshold shift is the vacuum step of a blank, which is the same stack with a layer of HfO₂, less this stack's. The learned potential is poor for open 4f shells, so it melted Y in place of Ho, and only the DFT relaxation tells the two apart. There Ho is trivalent, with its 4f electrons held in the core, so their levels are left out of the gap. The blank's layer has as many cations as this one. What HSE06 adds to the blank is taken from a blank with eight. No cell was tested for whether bonds still join the silica to the hafnia.", "check_against_measurements": "At this dose the method failed its check. With La, Al and Y, mean shifts from the blank were 0.37 V off, where predicting no shift gives 0.29, though the three came out in the measured order. From the stack with no layer, which wasn't the check's zero, they were 0.20 V off. The measured values were interpolated or scaled from other doses, and the other elements and quantities are unchecked at this one. Measured with Al alone, in other stacks: +40 mV for each 10¹⁴/cm² (Suarez-Segovia et al., IEEE Electron Device Letters), and +0.12 V for 0.56 nm of its oxide (Zheng et al., IEEE Transactions on Electron Devices, 2022). No measured shift was compared for Ho.", "limits": "There is no silicon channel, gate metal or fixed charge, and the layer was put at the interface by hand. The potentials have no explicit long-range electrostatics. PET-MAD's energies favour large dipoles more than r²SCAN's do, so it probably exaggerates differences between layers. The slab's free faces can set its gap. The melt's height is fixed by an assumed volume for each oxide, which the added thickness mostly repeats.", "note": "This is one small glass. Its step scatters from glass to glass by 0.6 to 1.2 V, depending on the layer, so only the mean of many is a prediction. A state's shares are as our DFT code divides it among the atoms, and another division would give other shares.", "caution": "Some of these results are doubtful; see the notes after them.", "zero_of_the_shifts": "The blank only adds HfO₂ to HfO₂, which should shift nothing, yet its vacuum step lies 0.41 ± 0.05 V from that of the stack with no layer, for an unknown cause. So the zero of these shifts is unsure by about that much, and those from the blank were mostly more negative than the measured ones. This layer's mean shift is negative from the blank and positive from the stack with no layer, so the calculation doesn't show which way it moves a threshold.", "threshold_shift_of_all_cells_V": {"mean": -0.282, "standard_error": 0.087, "cells": 128, "mean_from_the_stack_with_no_layer": 0.128}, "r2SCAN": {"vacuum_step_hafnia_less_silica_eV": -0.004, "slab_gap_eV": 4.009, "highest_filled_state_shares": {"O": 0.96, "Si": 0.0, "Hf": 0.02, "Al": 0.01, "Ho": 0.0}, "lowest_empty_state_shares": {"O": 0.68, "Si": 0.29, "Hf": 0.01, "Al": 0.01, "Ho": 0.02}, "threshold_shift_V": -1.56, "largest_force_left_eV_per_angstrom": 0.1, "dopants": {"Al": {"effective_coordination_number": 4.4, "oxygen_bond_angstrom": 1.799, "share_of_its_oxygens_on_Si": 0.52, "share_of_its_oxygens_on_Hf": 0.33}, "Ho": {"effective_coordination_number": 5.64, "oxygen_bond_angstrom": 2.276, "share_of_its_oxygens_on_Si": 0.47, "share_of_its_oxygens_on_Hf": 0.5}}, "Si_O_Si_bridges": 40, "oxygens_on_one_Si": 16, "O_O_bonds": 0}, "structure_from_the_learned_potentials": {"cell_angstrom": [10.5, 10.5, 30.0], "elements": "O O O O O O Si O O O O O Si Si O O Si O O Si O O Si Si O O O Si O Si Si O O O O O Si O O O Si O O Si Si Si O Si Si Si Si Si O O Si Si O O O O O Si O O Si O O O O O O O Hf O Hf Hf O Hf Hf Hf O Hf O O O O O O O Hf Hf O Hf Hf O O O O Hf O O O Hf O O O O Hf O O O O O Hf O O O Hf Hf Hf O Hf O O O Hf Hf O O O O O O O O O O Hf Hf O O O Hf O Al Al Ho Ho O O O O O Al Ho O Ho Ho O Ho O Al O O O O Al O O Al O O O O", "tags": "110111010000111101000011111101010110011010100010111110011111100110000001211121212222122121212111212211212112111221112111122221221122122221211122111111111111111111111111111111", "positions_angstrom": [[8.788, 4.711, 10.226], [2.676, 10.438, 13.119], [5.738, 10.232, 6.289], [8.393, 5.397, 17.116], [3.896, 6.868, 16.026], [4.659, 2.136, 10.249], [6.43, 6.566, 7.517], [0.33, 6.441, 14.784], [1.25, 0.537, 7.402], [0.655, 1.933, 5.282], [3.642, 8.702, 6.727], [6.142, 5.999, 9.039], [4.934, 3.538, 11.061], [4.796, 6.296, 9.922], [10.056, 1.325, 9.091], [4.552, 8.595, 13.279], [0.728, 7.141, 7.918], [2.273, 2.062, 9.335], [9.621, 7.134, 5.372], [8.644, 1.46, 8.256], [10.139, 5.967, 7.676], [3.02, 0.403, 5.609], [5.238, 6.0, 16.139], [9.75, 1.298, 12.25], [6.897, 8.874, 11.92], [8.939, 2.49, 11.548], [9.247, 7.843, 11.382], [0.116, 5.518, 13.424], [0.461, 9.756, 5.176], [5.793, 7.867, 12.616], [0.999, 1.764, 8.439], [6.689, 6.831, 13.434], [2.16, 6.698, 7.266], [0.733, 6.3, 12.08], [6.591, 3.796, 11.1], [4.944, 6.432, 6.803], [1.363, 0.512, 5.786], [7.714, 2.428, 9.156], [8.975, 10.442, 11.785], [7.773, 0.113, 8.03], [3.583, 1.124, 9.554], [8.379, 9.39, 5.86], [2.725, 5.201, 14.498], [7.14, 9.61, 6.917], [4.124, 10.233, 6.667], [3.674, 7.267, 7.438], [4.448, 3.606, 12.565], [10.28, 2.947, 6.267], [0.414, 7.564, 11.117], [8.472, 9.035, 12.3], [1.882, 10.37, 11.728], [8.078, 3.308, 10.456], [8.983, 5.543, 13.246], [0.056, 8.493, 7.323], [9.87, 8.713, 5.87], [3.36, 9.364, 14.094], [0.788, 1.072, 11.742], [0.785, 7.308, 9.559], [4.24, 4.812, 10.241], [8.713, 8.793, 13.889], [9.614, 1.429, 13.837], [9.252, 5.818, 6.319], [8.962, 2.128, 6.805], [5.327, 6.952, 11.306], [9.896, 1.685, 15.439], [9.746, 4.379, 5.676], [3.961, 7.389, 9.033], [6.796, 8.162, 7.58], [7.65, 5.815, 6.725], [4.055, 0.388, 8.16], [0.745, 3.134, 7.582], [3.021, 10.485, 10.565], [5.22, 6.664, 23.293], [8.72, 4.233, 20.913], [5.44, 0.381, 19.253], [8.774, 5.663, 19.239], [5.219, 2.78, 24.767], [7.088, 8.334, 20.727], [3.469, 4.076, 24.397], [1.651, 0.486, 19.507], [1.72, 2.78, 24.769], [6.971, 9.327, 24.394], [10.47, 0.297, 23.008], [6.97, 2.826, 22.812], [6.887, 0.196, 15.25], [5.222, 8.032, 24.764], [5.219, 10.472, 24.819], [5.53, 4.842, 15.01], [3.468, 2.825, 22.812], [2.75, 2.023, 16.905], [3.47, 9.326, 24.394], [8.778, 9.494, 21.029], [6.967, 4.076, 24.396], [10.491, 3.225, 20.684], [5.397, 9.463, 20.762], [1.678, 4.239, 20.844], [3.47, 0.298, 23.005], [7.175, 1.822, 19.022], [8.718, 6.662, 23.294], [10.473, 8.076, 22.808], [1.762, 1.687, 21.193], [8.627, 1.692, 21.214], [10.47, 9.324, 24.396], [2.88, 2.093, 18.941], [3.471, 5.548, 23.007], [1.609, 7.264, 17.022], [5.196, 1.653, 20.856], [1.719, 6.662, 23.292], [1.87, 0.061, 17.38], [10.207, 7.185, 18.932], [6.94, 7.164, 18.994], [8.72, 8.031, 24.765], [8.719, 10.473, 24.824], [6.98, 3.112, 20.727], [1.712, 9.473, 20.863], [1.996, 3.982, 16.927], [10.471, 2.824, 22.814], [8.799, 0.505, 19.64], [0.029, 8.221, 20.69], [3.373, 3.187, 20.671], [10.426, 1.726, 19.279], [5.221, 1.413, 23.294], [3.471, 8.075, 22.81], [1.719, 5.222, 24.82], [5.219, 5.222, 24.821], [5.216, 5.654, 19.502], [1.72, 1.412, 23.296], [8.721, 2.781, 24.769], [5.266, 6.958, 21.154], [5.248, 4.202, 21.004], [8.716, 5.222, 24.823], [6.968, 5.548, 23.007], [1.729, 7.012, 21.056], [6.973, 8.076, 22.809], [1.719, 8.03, 24.763], [6.972, 0.3, 23.006], [1.721, 10.471, 24.822], [3.505, 8.369, 20.699], [10.469, 4.076, 24.398], [3.738, 7.271, 19.014], [3.57, 4.615, 19.242], [8.712, 6.91, 21.076], [8.722, 1.413, 23.297], [10.467, 5.548, 23.009], [4.131, 4.113, 14.19], [5.45, 0.199, 16.136], [7.164, 3.57, 17.17], [7.74, 5.966, 11.533], [0.944, 2.117, 15.647], [10.338, 4.48, 19.015], [6.407, 7.142, 16.198], [1.139, 8.928, 11.582], [6.994, 4.494, 19.205], [8.334, 9.818, 15.298], [8.319, 6.549, 15.178], [9.744, 0.119, 15.989], [1.713, 5.551, 18.672], [0.095, 8.826, 17.186], [7.284, 9.718, 18.984], [3.385, 8.716, 17.262], [3.553, 9.972, 19.237], [6.911, 8.275, 17.567], [0.577, 4.023, 13.747], [3.984, 10.151, 15.364], [8.757, 2.585, 16.106], [5.381, 5.121, 17.473], [2.145, 6.708, 15.326], [5.515, 9.397, 17.386], [8.436, 8.505, 16.57], [1.699, 3.748, 15.104], [4.866, 1.452, 17.253], [3.343, 2.784, 15.06], [10.41, 9.744, 19.113], [2.266, 8.372, 14.696]]}, "structure_after_r2SCAN": {"cell_angstrom": [10.5, 10.5, 30.0], "elements": "O O O O O O Si O O O O O Si Si O O Si O O Si O O Si Si O O O Si O Si Si O O O O O Si O O O Si O O Si Si Si O Si Si Si Si Si O O Si Si O O O O O Si O O Si O O O O O O O Hf O Hf Hf O Hf Hf Hf O Hf O O O O O O O Hf Hf O Hf Hf O O O O Hf O O O Hf O O O O Hf O O O O O Hf O O O Hf Hf Hf O Hf O O O Hf Hf O O O O O O O O O O Hf Hf O O O Hf O Al Al Ho Ho O O O O O Al Ho O Ho Ho O Ho O Al O O O O Al O O Al O O O O", "tags": "110111010000111101000011111101010110011010100010111110011111100110000001211121212222122121212111212211212112111221112111122221221122122221211122111111111111111111111111111111", "positions_angstrom": [[8.776, 4.705, 10.168], [2.626, 10.425, 13.072], [5.738, 10.232, 6.289], [8.409, 5.175, 16.867], [3.985, 6.803, 15.755], [4.699, 2.093, 10.169], [6.43, 6.566, 7.517], [0.342, 6.336, 14.676], [1.25, 0.537, 7.402], [0.655, 1.933, 5.282], [3.642, 8.702, 6.727], [6.142, 5.999, 9.039], [4.927, 3.512, 10.953], [4.768, 6.247, 9.889], [10.055, 1.325, 9.079], [4.556, 8.616, 13.098], [0.728, 7.141, 7.918], [2.279, 2.06, 9.322], [9.621, 7.134, 5.372], [8.644, 1.46, 8.256], [10.139, 5.967, 7.676], [3.02, 0.403, 5.609], [5.294, 5.893, 15.928], [9.701, 1.227, 12.128], [6.92, 8.706, 11.727], [8.898, 2.469, 11.504], [9.274, 7.777, 11.233], [0.123, 5.428, 13.311], [0.461, 9.756, 5.176], [5.791, 7.801, 12.536], [0.999, 1.764, 8.439], [6.701, 6.796, 13.37], [2.16, 6.698, 7.266], [0.772, 6.239, 12.0], [6.57, 3.813, 11.031], [4.944, 6.432, 6.803], [1.363, 0.512, 5.786], [7.698, 2.433, 9.119], [8.909, 10.405, 11.579], [7.773, 0.113, 8.03], [3.577, 1.107, 9.541], [8.379, 9.39, 5.86], [2.722, 5.077, 14.372], [7.14, 9.61, 6.917], [4.124, 10.233, 6.667], [3.674, 7.267, 7.438], [4.383, 3.544, 12.422], [10.28, 2.947, 6.267], [0.439, 7.516, 11.075], [8.485, 8.976, 12.122], [1.85, 10.341, 11.676], [8.058, 3.314, 10.419], [8.996, 5.483, 13.097], [0.056, 8.493, 7.323], [9.87, 8.713, 5.87], [3.346, 9.3, 13.966], [0.744, 1.023, 11.628], [0.849, 7.291, 9.53], [4.21, 4.748, 10.096], [8.795, 8.723, 13.68], [9.591, 1.249, 13.718], [9.252, 5.818, 6.319], [8.962, 2.128, 6.805], [5.266, 6.816, 11.307], [9.912, 1.542, 15.311], [9.746, 4.379, 5.676], [3.961, 7.389, 9.033], [6.796, 8.162, 7.58], [7.65, 5.815, 6.725], [4.055, 0.388, 8.16], [0.745, 3.134, 7.582], [3.001, 10.46, 10.527], [5.329, 6.462, 23.036], [8.795, 4.054, 20.653], [5.546, 0.213, 19.026], [8.846, 5.462, 18.986], [5.328, 2.578, 24.509], [7.207, 8.144, 20.488], [3.578, 3.874, 24.139], [1.753, 0.292, 19.284], [1.829, 2.578, 24.512], [7.08, 9.125, 24.137], [10.579, 0.095, 22.751], [7.078, 2.624, 22.555], [6.935, 0.003, 15.012], [5.331, 7.83, 24.507], [5.328, 10.27, 24.561], [5.568, 4.733, 14.794], [3.576, 2.623, 22.554], [2.819, 1.868, 16.703], [3.578, 9.124, 24.137], [8.886, 9.315, 20.78], [7.076, 3.874, 24.139], [10.568, 3.034, 20.431], [5.523, 9.284, 20.499], [1.752, 4.047, 20.607], [3.578, 0.096, 22.747], [7.258, 1.631, 18.775], [8.826, 6.46, 23.037], [10.582, 7.875, 22.551], [1.866, 1.499, 20.941], [8.74, 1.51, 20.951], [10.579, 9.122, 24.138], [3.02, 1.895, 18.716], [3.58, 5.347, 22.75], [1.729, 7.119, 16.864], [5.306, 1.464, 20.632], [1.828, 6.46, 23.035], [1.952, -0.128, 17.156], [10.254, 7.01, 18.657], [7.031, 6.985, 18.759], [8.829, 7.829, 24.508], [8.828, 10.271, 24.566], [7.065, 2.922, 20.481], [1.814, 9.274, 20.627], [2.054, 3.824, 16.774], [10.579, 2.622, 22.557], [8.907, 0.317, 19.386], [0.127, 8.018, 20.431], [3.463, 3.013, 20.439], [10.532, 1.538, 19.023], [5.33, 1.211, 23.036], [3.58, 7.873, 22.552], [1.828, 5.02, 24.562], [5.328, 5.02, 24.564], [5.295, 5.479, 19.275], [1.828, 1.21, 23.039], [8.83, 2.579, 24.512], [5.369, 6.78, 20.912], [5.347, 4.019, 20.773], [8.825, 5.02, 24.565], [7.077, 5.346, 22.749], [1.826, 6.805, 20.746], [7.082, 7.875, 22.552], [1.828, 7.828, 24.506], [7.081, 0.098, 22.749], [1.829, 10.27, 24.564], [3.621, 8.195, 20.458], [10.577, 3.874, 24.141], [3.874, 7.119, 18.769], [3.638, 4.461, 19.043], [8.819, 6.717, 20.822], [8.83, 1.212, 23.04], [10.576, 5.346, 22.751], [4.135, 4.016, 14.056], [5.521, 0.065, 15.928], [7.121, 3.385, 16.95], [7.739, 5.986, 11.452], [0.955, 1.987, 15.481], [10.427, 4.309, 18.778], [6.474, 7.007, 16.049], [1.135, 8.886, 11.551], [7.055, 4.297, 18.948], [8.407, 9.678, 15.116], [8.356, 6.406, 15.066], [9.779, -0.015, 15.876], [1.785, 5.399, 18.514], [0.187, 8.652, 16.966], [7.406, 9.518, 18.724], [3.473, 8.574, 17.086], [3.653, 9.801, 19.017], [7.004, 8.153, 17.381], [0.572, 3.925, 13.612], [4.007, 10.04, 15.236], [8.76, 2.43, 15.954], [5.393, 4.974, 17.24], [2.193, 6.6, 15.171], [5.596, 9.268, 17.174], [8.525, 8.334, 16.349], [1.701, 3.617, 14.966], [4.993, 1.359, 17.012], [3.366, 2.657, 14.871], [10.525, 9.548, 18.879], [2.27, 8.258, 14.504]]}, "notes_on_the_results": {"known_limit": "Where our DFT code holds a lanthanide's 4f shell in the core, it uses pslibrary's PAW files with an added f projector. That projector was set by agreement with VASP, so a repeat in VASP isn't wholly independent. "}, "run_times": ["melt and quench of 2 cells with the learned potential PET-MAD, 64 runs (174 atoms): 2,247 to 5,195 s each on 4 vCPUs (AMD EPYC, Intel Xeon).", "r²SCAN relaxation in our DFT code, 128 runs (174 atoms): 154 to 872 s each on 16 vCPUs (AMD EPYC, Intel Xeon).", "HSE06 single point in our DFT code, 4 runs (174 atoms): 819 to 1,365 s each on 16 vCPUs (AMD EPYC, Intel Xeon)."]}